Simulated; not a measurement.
{"formula": "AuTeO4", "space_group": "Cmmm", "property": "Mössbauer parameters", "of": {"nucleus": "197Au"}, "method": {"name": "r²SCAN+rVV10", "program": "dft", "known_error": "Those of linear gold(I) were 11 to 38% too small, and those of square-planar gold(III) up to 1.9 mm/s off, most of all where the measured one is near zero."}, "notes": ["Spin–orbit coupling is left out, which can move the gradients at and beside Au and Te. In our tests it moved some heavy elements' by next to nothing, and Bi's in Bi₂Se₃ by over half.", "The line was fitted to shifts from −1.47 to +2.45 mm/s, so one outside that range may be further off."], "values": {"sites": {"Au": {"isomer_shift_mm_per_s": null, "quadrupole_splitting_mm_per_s": -0.9, "Vzz_1e21_V_per_m2": -8.21, "asymmetry": 0.47, "Vzz_axis": "along b"}}}, "structure": {"cell": {"a": 6.581, "b": 8.153, "c": 3.148}, "sites": [["Au", "2a", 0, 0, 0], ["Te", "2c", 0.5, 0, 0.5], ["O", "4h", 0.2014, 0, 0.5], ["O", "4i", 0, 0.3441, 0]], "relaxed_in": "r²SCAN+rVV10", "starting_structure": "a guess, made by putting other elements into another crystal's structure, and relaxing or resizing it with learned potentials"}, "ground_state": {"method": "r²SCAN+rVV10", "program": "dft", "energy_above_hull_meV_per_atom": 189, "magnetic_order": "none"}, "notes_on_the_results": {"notes": ["The parameters are for atoms at rest. Velocities are for the γ ray of 77.3 keV. The splitting has the sign of eQVzz, for the ground level's tabulated quadrupole moment Q of +547 mb (Stone, IAEA, INDC(NDS)-0833, 2021).", "At Au the isomer shift comes out as −2.31 mm/s.", "By Löwdin's projections in the DFT code, Au's d orbitals hold 9.18 electrons, and dxy + dx²−y² − (dxz + dyz)/2 − dz² is −0.59, with z along the axis of Vzz. These counts move charge from anions to cations, so they compare only between sites with like neighbours, and to about 0.03 electron. A positive imbalance makes Vzz more positive, but uneven p orbitals, which aren't counted, often outweigh it.", "The isomer shift is against a source in Pt, from the density at the nucleus by a straight line that is fitted to the measured shifts of 12 sites. It misses those by nearly a fifth of their range, so the shift isn't given as a value.", "The remaining notes are on the crystal's structure and ground state.", "Another structure of this formula, one built by analogy with a form of CuTeO₄, in space group P2_1/c, lies 91 meV per atom below the crystal."]}, "run_times": {"this_property": ["r²SCAN+rVV10 single point with electric field gradients (6 atoms, 4,732 k-points): 73 s on 4 vCPUs (Intel Xeon).", "r²SCAN+rVV10 single point with electric field gradients on a coarser k-mesh as a check (6 atoms, 2,200 k-points): 31 s on 4 vCPUs (Intel Xeon).", "r²SCAN+rVV10 single point (6 atoms, 960 k-points): 28 s on 4 vCPUs (Intel Xeon).", "Together these used 8.8 vCPU-minutes."]}}